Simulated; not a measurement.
{"formula": "Sc2Rh6B", "space_group": "Fm-3m", "property": "relaxed structure and formation energy", "method": {"name": "r²SCAN", "program": "dft", "known_error": "On alloys and other crystals with few anions or none in our tests, it missed measured formation enthalpies by 0.05 eV per atom and volumes by 1.5% on average. Its competing phases and elements may have used any of our builds. Put on one zero, their energies agreed within 0.13 meV per atom in nine of ten, but about one magnetic run in fifty ended in another state."}, "notes": ["A learned potential took the relaxation's first steps, and DFT finished it. No distortion of lower symmetry was looked for, except any that an order of spins or orbitals brings, so the crystal may be unstable against one.", "The hull is built from a list of measured and predicted phases of these elements, in the same method. Most of those were relaxed by a learned potential and then loosely by DFT, which in a few left the potential's cell as it was.", "In our tests the cohesive energies of 22 transition metals missed by 0.4 eV per atom on average, and a compound carries its elements' errors in proportion.", "The states at the Fermi level are averaged over about 0.1 eV.", "The formation energy is relative to hcp Sc (ferromagnetic in r²SCAN, unlike the real metal; the moments lower that metal by about 40 meV per Sc atom), fcc Rh and α-rhombohedral B.", "Our list of phases has no other structure of this formula, so none was compared."], "structure": {"cell": {"a": 7.965}, "sites": [["Sc", "8c", 0.25, 0.25, 0.25], ["Rh", "24e", 0.2584, 0, 0], ["B", "4a", 0, 0, 0]], "relaxed_in": "r²SCAN", "before_relaxation": {"source": "a calculated one, made by putting other elements into a structure from the Materials Project or the Crystallography Open Database and relaxing it with the learned potential PET-OMat", "space_group": "Fm-3m", "cell": {"a": 8.023}, "sites": [["Sc", "8c", 0.25, 0.25, 0.25], ["Rh", "24e", 0.2587, 0, 0], ["B", "4a", 0, 0, 0]]}}, "values": {"formation_energy_eV_per_atom": -0.808, "energy_above_hull_meV_per_atom": 0, "cohesive_energy_eV_per_atom": 6.02, "band_gap_eV": 0.0, "states_at_fermi_level_per_eV_per_atom": 0.59, "unenhanced_sommerfeld_coefficient_mJ_per_K2_per_mol_of_atoms": 1.39, "density_g_per_cm3": 9.44, "volume_Å3_per_atom": 14.03, "magnetic_order": "none", "dimensions_of_bonding": 3, "is_polar": false, "nearest_neighbours_Å": {"Rh–B": 2.06, "Sc–Rh": 2.82}, "neighbours": {"Sc": "12 Rh at 2.82 Å [cuboctahedron]", "Rh": "1 B at 2.06 Å, 8 Rh (4 at 2.72 and 4 at 2.91 Å) and 4 Sc at 2.82 Å", "B": "6 Rh at 2.06 Å [BRh₆ octahedron]"}, "shortest_distances_of_other_pairs_Å": {"Sc–Sc": 3.98}, "lowest_mixture_of_other_formulas": [{"formula": "ScRh3B", "space_group": "Pm-3m", "share_of_atoms": 0.556, "formation_energy_eV_per_atom": -0.801, "structure_is_from": "the Materials Project"}, {"formula": "ScRh3", "space_group": "Pm-3m", "share_of_atoms": 0.444, "formation_energy_eV_per_atom": -0.646, "structure_is_from": "the Materials Project"}], "energy_above_that_mixture_meV_per_atom": -76}, "notes_on_the_results": {"notes": ["The relaxed crystal is itself among the listed phases, one from OQMD.", "No lower state came from starting with parallel spins."]}, "run_times": {"relaxation_and_ground_state": ["The learned potential PET-MAD, first guess at the structure, which DFT may not use (9 atoms): 12 s on 4 vCPUs (Intel Xeon).", "r²SCAN single point, 5 runs (9 atoms): from 4 s (9×9×9 k-mesh) to 10 s (7×7×7 k-mesh, spin-polarised, light settings) on 4 vCPUs (AMD EPYC), summing to 37 s.", "r²SCAN relaxation (9 atoms, 7×7×7 k-mesh, 5 steps): 12 s on 4 vCPUs (AMD EPYC).", "r²SCAN single point with band energies (9 atoms, 7×7×7 k-mesh, bands at 72 k-points): 12 s on 4 vCPUs (AMD EPYC).", "Together these used 4.9 vCPU-minutes."]}}